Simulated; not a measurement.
{"formula": "UBC", "space_group": "Cmcm", "property": "plasma frequency and Fermi velocity", "method": {"name": "r²SCAN", "program": "The DFT code and BoltzTraP2 26.3.1", "known_error": "In our tests on 28 metals, its plasma frequencies missed the measured ones by 13% in the median and were mostly too high, most of all in the magnets Fe and FeSn, at 1.7 and 2.6 times the measured."}, "notes": ["BoltzTraP2 interpolated the bands from 385 irreducible k-points. The sums over the Fermi surface are at 300 K, without spin–orbit coupling. The plasma frequency is Drude's, unscreened. All electrons are taken to have one mean free path λ, which isn't calculated. Correlations that make electrons heavier are left out.", "In reality an actinide's 5f bands are much changed by spin–orbit coupling and by correlation, which are left out, so these figures are only a rough guide wherever those bands reach the Fermi level.", "These are the figures of the magnetic order that is given, and can change much with that order.", "The remaining notes are on the crystal's structure and ground state.", "A partly filled 5f shell has several states in r²SCAN, and a calculation can end in one that is up to 0.1 eV per atom above the lowest, with another gap and another ranking of the magnetic orders. In our tests, r²SCAN's volumes for metals with moments on uranium ran from 4% too small to 7% too large. In our tests against measurement, r²SCAN bound uranium's carbides too weakly, by 0.05 to 0.3 eV per atom, and most where they have least carbon.", "DFT can miss strong correlation in the 5f bands of uranium, so the real states at the Fermi level may be quite different.", "r²SCAN can give a metal moments that are too large, or that the real one lacks, and can choose the wrong order."], "caution": "The crystal's structure or ground state is in some doubt; see the notes after the results.", "structure": {"cell": {"a": 3.658, "b": 12.001, "c": 3.321}, "sites": [["U", "4c", 0, 0.1385, 0.25], ["B", "4c", 0, 0.4649, 0.25], ["C", "4c", 0, 0.3342, 0.25]], "relaxed_in": "r²SCAN", "starting_structure": "a calculated one from the Materials Project"}, "values": {"plasma_frequency_eV": 1.87, "rms_fermi_velocity_1e5_m_per_s": 1.45, "resistivity_times_mean_free_path_1e-16_ohm_m2": 22.2, "lowest_plasma_frequency_eV": 1.56, "highest_plasma_frequency_eV": 2.03, "resistivity_times_mean_free_path_along_best_axis_1e-16_ohm_m2": 19.8, "resistivity_times_mean_free_path_along_worst_axis_1e-16_ohm_m2": 26.8}, "ground_state": {"method": "r²SCAN", "program": "dft", "energy_above_hull_meV_per_atom": 0, "magnetic_order": "antiferromagnetic"}, "notes_on_the_results": {"notes": ["The plasma frequency is 2.03 eV along a, 1.98 along c and 1.56 along b, with a root mean square of 1.87. On their own k-mesh, these sums have 0.77 states per eV and atom at the Fermi level.", "The resistivity times λ is 19.8 × 10⁻¹⁶ Ω m² along c, 21.2 along a and 26.8 along b, with a harmonic mean of 22.2.", "The remaining notes are on the crystal's structure and ground state.", "The ground state's moments on uranium are the spins alone, without the orbital moments that spin–orbit coupling brings. The real moments on uranium, and their order, may be quite different, and in many such metals they vanish."]}, "run_times": {"this_property": ["r²SCAN single point with band energies, 3 runs (12 atoms, 640 k-points, spin-polarised): from 72 s (bands at 385 k-points) to 86 s (bands at 320 k-points) on 16 vCPUs (AMD EPYC), summing to 3.9 min.", "BoltzTraP2, band interpolation and Boltzmann transport, 2 runs (12 atoms, 16 bands): 6 s (155 irreducible k-points) and 7 s (385 irreducible k-points) on 4 vCPUs (AMD EPYC).", "Together these used 62 vCPU-minutes."]}}